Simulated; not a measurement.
{"formula": "Ag5Au5In", "space_group": "P-1", "property": "plasma frequency and Fermi velocity", "method": {"name": "r²SCAN", "program": "The DFT code and BoltzTraP2 26.3.1", "known_error": "In our tests on 28 metals, its plasma frequencies missed the measured ones by 13% in the median and were mostly too high, most of all in the magnets Fe and FeSn, at 1.7 and 2.6 times the measured."}, "notes": ["BoltzTraP2 interpolated the bands from 11782 irreducible k-points. The sums over the Fermi surface are at 300 K, without spin–orbit coupling. The plasma frequency is Drude's, unscreened. All electrons are taken to have one mean free path λ, which isn't calculated. Correlations that make electrons heavier are left out."], "structure": {"cell": {"a": 5.356, "b": 5.502, "c": 7.103, "alpha": 99.77, "beta": 97.85, "gamma": 95.8}, "sites": [["Ag", "1a", 0, 0, 0], ["Ag", "2i", 0.0363, 0.7165, 0.6361], ["Ag", "2i", 0.4892, 0.7474, 0.8937], ["Au", "1h", 0.5, 0.5, 0.5], ["Au", "2i", 0.2409, 0.2388, 0.7287], ["Au", "2i", 0.299, 0.9093, 0.3424], ["In", "1c", 0, 0.5, 0]], "relaxed_in": "r²SCAN", "starting_structure": "a calculated one from the Alexandria database"}, "values": {"plasma_frequency_eV": 5.67, "rms_fermi_velocity_1e5_m_per_s": 9.21, "resistivity_times_mean_free_path_1e-16_ohm_m2": 15.0, "lowest_plasma_frequency_eV": 5.07, "highest_plasma_frequency_eV": 6.29, "resistivity_times_mean_free_path_along_best_axis_1e-16_ohm_m2": 12.6, "resistivity_times_mean_free_path_along_worst_axis_1e-16_ohm_m2": 18.2}, "ground_state": {"method": "r²SCAN", "program": "dft", "energy_above_hull_meV_per_atom": 82, "magnetic_order": "none"}, "notes_on_the_results": {"notes": ["The plasma frequency is 6.29 eV at 16° from [1−1−1], 5.59 at 22° from b and 5.07 at 11° from [101], with a root mean square of 5.67. On their own k-mesh, these sums have 0.27 states per eV and atom at the Fermi level.", "The resistivity times λ is 12.6 × 10⁻¹⁶ Ω m² at 15° from [1−1−1], 15.2 at 23° from b and 18.2 at 17° from [101], with a harmonic mean of 15.0."]}, "run_times": {"this_property": ["r²SCAN single point with band energies, 30 runs (11 atoms, 240 k-points): from 16 s (bands at 211 k-points) to 2.3 min (bands at 781 k-points) on 16 vCPUs, summing to 28 min.", "BoltzTraP2, band interpolation and Boltzmann transport, 3 runs (11 atoms): from 10 s (5 bands, 211 irreducible k-points) to 14 s (6 bands, 1,562 irreducible k-points) on 4 vCPUs (AMD EPYC), summing to 36 s.", "BoltzTraP2, band interpolation and Boltzmann transport, 2 runs (11 atoms, 6 bands): 39 s (4,258 irreducible k-points) and 6.2 min (11,782 irreducible k-points) on 32 vCPUs (AMD EPYC).", "Together these used 11 vCPU-hours."]}}